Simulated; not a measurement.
{"formula": "Y2Pt2In", "space_group": "P4/mbm", "property": "electron–phonon coupling and superconductivity", "method": {"name": "Harmonic phonons and their coupling to the electrons by linear response in PBEsol, with spin–orbit coupling, and then the isotropic Eliashberg equations, with an assumed μ* of 0.13, the conventional value (arXiv:cond-mat/9604124), which we take at the phonons' root mean square energy", "program": "dft", "known_error": "In our tests on 11 heavy superconductors it gave 0.4 to 3.4 times the measured transition temperatures, and typically 0.8 times."}, "notes": ["The mesh of phonons stands for a supercell 13 Å wide. The electrons' smearing of 0.4 eV, with which the phonons were calculated, can hide a weak charge-density wave. For the sums over the Fermi surface, the phonons and their coupling were interpolated onto a much denser mesh.", "Our own script gets the gap at 0 K, which is Δ and not 2Δ, from the isotropic transition by Mitrović's fit, the coherence length from that gap, and the penetration depth from λ and the plasma energy, as means over directions for a crystal without defects.", "It's in PBEsol since we don't run r²SCAN's linear response with spin–orbit coupling."], "caution": "Some of these results are doubtful; see the notes after them.", "structure": {"cell": {"a": 7.738, "c": 3.671}, "sites": [["Y", "4g", 0.1705, 0.6705, 0], ["Pt", "4h", 0.37, 0.87, 0.5], ["In", "2b", 0, 0, 0.5]], "relaxed_in": "r²SCAN", "starting_structure": "a calculated one from the Materials Cloud three-dimensional crystals database, as copied in the data set Massive Atomic Diversity"}, "values": {"electron_phonon_coupling_lambda": 0.62, "lambda_by_the_element_that_moves": {"Y": 0.19, "Pt": 0.3, "In": 0.13}, "three_lowest_branches_share_of_lambda_percent": 19, "most_strongly_coupled_share_of_the_zone_that_gives_half_of_lambda_percent": 46, "superconducting_temperature_K": 1.8, "superconducting_temperature_at_other_mu_star_K": {"0.10": 2.6, "0.16": 1.2}, "superconducting_temperature_anisotropic_K": 2.0, "superconducting_temperature_by_mcmillans_formula_K": 2.0, "superconducting_temperature_by_allen_and_dynes_formula_K": 2.1, "superconducting_gap_meV": 0.28, "gap_spread_percent": 41, "london_penetration_depth_nm": 66, "coherence_length_nm": 190, "sommerfeld_coefficient_with_phonon_enhancement_mJ_per_K2_per_mol_of_formula_units": 14, "states_of_both_spins_at_fermi_level_per_eV_per_atom": 0.74, "plasma_energy_eV": 3.8, "root_mean_square_fermi_speed_1e6_m_per_s": 0.4, "coupling_weighted_logarithmic_mean_phonon_energy_meV": 9.7, "coupling_weighted_root_mean_square_phonon_energy_meV": 12, "lambda_times_mean_square_phonon_energy_meV2": 88, "phonon_energy_below_which_half_of_lambda_lies_meV": 9.3, "highest_phonon_energy_meV": 24}, "ground_state": {"method": "r²SCAN", "program": "dft", "energy_above_hull_meV_per_atom": 30, "magnetic_order": "none"}, "notes_on_the_results": {"notes": ["The values aren't for the structure given, but for the one to which it relaxes again in PBEsol without spin–orbit coupling, where its volume is 2.8% smaller.", "The density of states is averaged over much less than 0.1 eV, and a mean over that range differs from it.", "The anisotropic transition temperature is from equations that let the gap vary over the Fermi surface, and follow the density of states away from the Fermi level. At a quarter of that temperature, the middle 90% of the states at the Fermi level have gaps of 0.25 to 0.37 meV, a spread of 41% of their mean.", "With an eighth of the points on the mesh for the Fermi surface, λ comes out within 1%, and the transition within 0.1 K. The density of states on the mesh for the Fermi surface is 4% above the converged one, so λ is probably about as much too high. The figure that is given for the states at the Fermi level is the converged one, and not the mesh's. The phonons' own mesh wasn't refined. At q = (0.5, 0, 0) and q = (0.5, 0, 0.5) in the reciprocal axes of the cell that is given, where a distortion would double the primitive cell, the phonons are merely interpolated, so an instability there could be missed.", "The remaining notes are on the crystal's structure and ground state.", "Learned potentials relaxed some other structures of this formula and put them higher, and DFT didn't calculate them, so one may still be lower."]}, "run_times": {"this_property": ["PBEsol single point, 2 runs (10 atoms): 7 s (54 k-points) and 14 s (400 k-points) on 4 vCPUs (AMD EPYC).", "PBEsol relaxation (10 atoms, 180 k-points, 5 steps): 17 s on 4 vCPUs (AMD EPYC).", "PBEsol+SOC DFPT electron–phonon coupling with its ground state, Boltzmann resistivity and Eliashberg equations (10 atoms, 216 k-points, 8-point q-mesh, 4,096-point fine k- and q-mesh): 2.0 h on 60 vCPUs (Intel Xeon).", "Together these used 120 vCPU-hours."]}}